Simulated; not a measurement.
{"formula": "CuAl3As2Se2", "space_group": "P-4m2", "property": "point defect", "of": {"defect": "Si on Al's site", "site": ["Al", "1d", 0, 0, 0.5]}, "method": {"name": "r²SCAN supercell at one k-point, searched from several starting structures in PBEsol, corrected for its size, and set against HSE06's band edges", "program": "VASP 6.6.1, with our DFT code for the band edges and the permittivity, and pydefect 0.10.1 for the correction", "known_error": "Twenty donors' levels were 0.15 eV from measured ones on average, but the seven deeper than 0.1 eV were 0.4 off and the worst 1.4; formation energies were 0.5 eV off for Schottky and Frenkel pairs, nearly all in halides, and a like calculation of neutral oxygen vacancies was 0.8 eV off."}, "notes": ["Only the nearest neighbours are listed, so longer bonds may be left out.", "The remaining notes are on the crystal's structure and ground state.", "r²SCAN puts Cu's and Ag's filled d levels too high, so such a compound's gap is typically 0.6 to 1.1 eV too narrow, and can close."], "caution": "Some of these results are doubtful; see the notes after them.", "structure": {"cell": {"a": 3.972, "c": 11.271}, "sites": [["Cu", "1a", 0, 0, 0], ["Al", "1d", 0, 0, 0.5], ["Al", "2f", 0.5, 0.5, 0.2469], ["As", "2g", 0, 0.5, 0.3728], ["Se", "2g", 0, 0.5, 0.8779]], "relaxed_in": "r²SCAN", "starting_structure": "a calculated one, made by putting other elements into a structure from the Materials Project or the Crystallography Open Database and relaxing it with the learned potential PET-OMat"}, "values": {"host_band_gap_eV": 2.03, "stable_charges": null, "transition_levels": [{"charges": "+1/0", "above_valence_band_eV": null, "below_conduction_band_eV": null}, {"charges": "0/-1", "above_valence_band_eV": null, "below_conduction_band_eV": null}], "formation_energy_with_fermi_level_at_valence_band_top_eV": {"+1": -0.34, "0": null, "-1": 3.22}, "formation_energy_with_fermi_level_in_mid_gap_eV": null, "growth_for_these_energies": {"favours_the_defect": "most", "chemical_potentials_from_elements_at_0_K_eV": {"Si": -0.21, "Al": -1.18}, "in_equilibrium_with": ["the phases into which the crystal would decompose, in its place", "solid AlAs from the Materials Project", "solid CuAlSe₂ from the Materials Project", "solid Cu₄Si from our own calculations", "solid CuAl₅Se₈ (structure by analogy)", "solid CuAlSi₂As₄ from our own calculations"]}, "unpaired_electrons": {"+1": 0, "0": 1, "-1": 0}}, "ground_state": {"method": "r²SCAN", "program": "our DFT code", "energy_above_hull_meV_per_atom": 10, "magnetic_order": "none"}, "notes_on_the_results": {"notes": ["Charges from +1 to −1 were calculated, in a supercell of 64 atoms whose images lie 11.2 Å apart. There, at one mean-value k-point, away from Γ, VASP relaxed 13 defect structures with PBEsol, and then, with r²SCAN, the best at each charge that the defect held. A relaxation stops, often at its first step in the second functional, once it is predicted to gain under 4 meV more in the first or 8 meV in the second, and that gain is counted. One that runs out of steps may have up to 50 meV left. The size correction (after Kumagai and Oba) uses a static permittivity of 9.4 to 9.7 by axis. Of two sites it is on the one that is lowest at a charge of +1, by 0.32 eV in PBEsol. Its other charges were started only there, and on another site its levels may differ.", "Aligned by the mean electrostatic potential, HSE06's valence-band top lies 0.62 eV below r²SCAN's, and its conduction-band bottom 0.02 eV above r²SCAN's, whose gap is 1.39 eV with the supercell's settings. Unless it is said below, a deep level stays put while those edges move, so its depth changes by that edge's shift.", "The charges' crossing (+1/−1) lies 1.78 eV above the valence-band top.", "At a charge of +1, it has 4 As at 2.39 Å, where Al had 4 As at 2.45 Å. At a charge of −1, it has 3 As at 2.39 Å and 1 Al at 2.91 Å, where Al had 4 As at 2.45 Å (of which 1 As is now 3.63 Å away), and lies 1.4 Å off the site. At a charge of 0 the defect has the localised electron. 27% of its orbital is on one Si, with 37% in all on three As nearby. The Si's 4 bonds to As, of 2.39 Å, lengthen by 0.06 Å.", "These energies put the crystal 10 meV per atom above its competing phases of other formulas, which is within the functional's error, so it is taken as level with them, which narrows the chemical potentials' range or fixes them.", "The following capture's numbers are only for information, and aren't settled, since the energy of one of its two charges isn't. At a charge of 0 the defect can capture a hole from the valence-band top, which frees 1.63 eV. The atoms then move, by 2.6 amu^½ Å in mass-weighted distance, and give 0.27 eV to phonons, so the emission peaks at 1.36 eV. Of that relaxation, 0.04 eV is the correction for the cell's size, mostly for the ions' polarisation beyond it. The motion and its forces are only those within the cell. By the forces that set off that motion, the phonons' mean energy is 31 meV, and so the Huang–Rhys factor is 8.8. That makes the band 0.22 eV wide at half its height in the cold, and 0.30 eV at 300 K. The two states' parabolas cross 1.7 eV up, which is the classical barrier to capture without light. Any error in HSE06's gap passes into these energies.", "At a charge of 0 the electron is loosely trapped. In our tests such ones came out up to 1.1 eV deeper than in HSE06, so that charge's energy and levels aren't settled. That charge may be the lowest in mid-gap, so the energy there isn't settled.", "These numbers aren't settled, and are only for information. The charges that came out stable are +1, 0 and −1. With the Fermi level at the valence-band top, the formation energy came out at 1.29 eV at a charge of 0. A localised carrier's energy is from an orbital of the distorted cell without it, and moves with its band edge from r²SCAN to HSE06. Counted from the valence-band top, the runs put the level (+1/0) at 1.63 eV and the level (0/−1) at 1.93 eV. In mid-gap the formation energy came out at 0.67 eV.", "With the Fermi level less than 0.34 eV above the valence-band top its energy is below zero, so it would form until it had pushed the Fermi level back."]}, "run_times": {"this_property": ["Our DFT code, r²SCAN single point (8 atoms, 50 k-points): 8 s on 4 vCPUs (AMD EPYC).", "Our DFT code, HSE06 single point with band energies (8 atoms, 147 k-points, bands at 3 k-points): 88 s on 16 vCPUs (AMD EPYC).", "Our DFT code, r²SCAN single point with band energies (8 atoms, 150 k-points, bands at 4 k-points): 13 s on 4 vCPUs (AMD EPYC).", "Our DFT code, r²SCAN DFPT Γ-point phonons, permittivity and Born charges with their ground state (8 atoms, 128 k-points, further k-points of its own for the field's response): 41 s on 16 vCPUs (AMD EPYC).", "pydefect, finite-size charge corrections, 18 runs: 1 to 4 s each on 4 vCPUs, summing to 40 s.", "Its runs, timed or not, include those on the perfect crystal, and any on an element, but not those behind its hull of competing phases."]}}